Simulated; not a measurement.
{"series": "Reduction of Co(III) with only water's ligands, at a net charge of q, to Co(II), with no proton", "what_changes": "the net charge q, by protons", "about": "These values are gathered from the members' own records, and the series may have further members that aren't given here. A pair of members is compared in the methods that have both. The methods disagree on it if two put it in opposite orders, each by more than any stated margin, and it's otherwise too close to tell if one is within that margin. Signs are counted likewise. A percentage is null where the mean size is within the margin. Agreement between methods doesn't show that they're right.", "quantities": [{"quantity": "standard potential against the hydrogen electrode, in V, with 12 outer waters", "methods_and_checks": ["Single points in def2-TZVPD and SMD water, with any CCSD(T) in a local approximation (DLPNO) and near its basis limit, on B3LYP-D4's structures and vibrations of the lowest forms that a learned potential proposed, at 25 °C. Any CCSD(T) has ωB97M-V's outer waters. All methods share their arrangements, which scatter by about 6 kJ/mol a solute, so small differences between members may be chance. Against 76 potentials that were measured, or follow from measured constants, ωB97M-V's values with 12 outer waters were 0.20 V off on average (34% of their mean size), with a mean error of +0.12. The other methods' average misses were: PBE0-D3(BJ) 0.19, r²SCAN-D4 0.31, CCSD(T) 0.08 (on 12). Between like-charged cases that differ only in the ion or the ligand, the 104 changes were off by 35% of their measured mean size, and 96% of the 83 of 0.2 V or more had the right sign. Within one oxidation state, the 46 changes were off by 14% of their measured mean size, and 100% of the 35 of 0.2 V or more had the right sign. The check of ωB97M-V, whose marks were 0.3 V, 50% and 85%, was passed."], "members": [{"member": "q = +3", "note": "[Co(H₂O)₆]³⁺ + e⁻ ⇌ [Co(H₂O)₆]²⁺.", "ωB97M-V": 1.86, "PBE0-D3(BJ)": 2.07, "r²SCAN-D4": 1.13}, {"member": "q = +2", "note": "[Co(OH)(H₂O)₅]²⁺ + e⁻ ⇌ [Co(OH)(H₂O)₅]⁺.", "ωB97M-V": 1.47, "PBE0-D3(BJ)": 1.72, "r²SCAN-D4": 0.79}, {"member": "q = +1", "note": "[Co(OH)₂(H₂O)₄]⁺ + e⁻ ⇌ [Co(OH)₂(H₂O)₄].", "ωB97M-V": 1.22, "PBE0-D3(BJ)": 1.45, "r²SCAN-D4": 0.55}, {"member": "q = 0", "note": "[Co(OH)₃(H₂O)₃] + e⁻ ⇌ [Co(OH)₃(H₂O)₂]⁻ + H₂O.", "ωB97M-V": 0.85, "PBE0-D3(BJ)": 1.2, "r²SCAN-D4": 0.29}, {"member": "q = −1", "note": "[Co(OH)₄(H₂O)₂]⁻ + e⁻ ⇌ [Co(OH)₄]²⁻ + 2 H₂O.", "ωB97M-V": 0.64, "PBE0-D3(BJ)": 1.05, "r²SCAN-D4": 0.02}], "agreement": {"margin": 0.05, "all methods": {"on_each_member's_sign": {"agree": 4, "disagree": 0, "too_close_to_tell": 1}, "on_each_pair's_order": {"agree": 10, "disagree": 0}}, "PBE0-D3(BJ) against ωB97M-V": {"on_each_member's_sign": {"agree": 5, "disagree": 0}, "on_each_pair's_order": {"agree": 10, "disagree": 0}, "mean_difference": 0.29, "mean_absolute_difference_as_percent_of_the_mean_size": 24.0, "mean_absolute_difference_in_changes_between_members_as_percent_of_their_mean_size": 17.0}, "r²SCAN-D4 against ωB97M-V": {"on_each_member's_sign": {"agree": 4, "disagree": 0, "too_close_to_tell": 1}, "on_each_pair's_order": {"agree": 10, "disagree": 0}, "mean_difference": -0.652, "mean_absolute_difference_as_percent_of_the_mean_size": 54.0, "mean_absolute_difference_in_changes_between_members_as_percent_of_their_mean_size": 13.1}}}, {"quantity": "standard potential against the hydrogen electrode, in V, with no outer waters", "methods_and_checks": ["Single points in def2-TZVPD and SMD water, with any CCSD(T) in a local approximation (DLPNO) and near its basis limit, on B3LYP-D4's structures and vibrations of the lowest forms that a learned potential proposed, at 25 °C. Each species' form was chosen by ωB97M-V, allowing for outer waters, and so needn't be its lowest without them, or in another method. Against 76 potentials that were measured, or follow from measured constants, ωB97M-V's values with no outer waters were 0.47 V off on average (83% of their mean size), with a mean error of +0.43. The other methods' average misses were: PBE0-D3(BJ) 0.36, r²SCAN-D4 0.27, LC-ωPBE-D3(BJ) 0.44, CCSD(T) 0.29 (on 12). Between like-charged cases that differ only in the ion or the ligand, the 104 changes were off by 29% of their measured mean size, and 99% of the 83 of 0.2 V or more had the right sign. Within one oxidation state, the 46 changes were off by 18% of their measured mean size, and 100% of the 35 of 0.2 V or more had the right sign. The check of ωB97M-V, whose marks were 0.3 V, 50% and 85%, was missed."], "members": [{"member": "q = +3", "note": "[Co(H₂O)₆]³⁺ + e⁻ ⇌ [Co(H₂O)₆]²⁺.", "ωB97M-V": 2.9, "PBE0-D3(BJ)": 2.93, "r²SCAN-D4": 2.07, "LC-ωPBE-D3(BJ)": 2.76}, {"member": "q = +2", "note": "[Co(OH)(H₂O)₅]²⁺ + e⁻ ⇌ [Co(OH)(H₂O)₅]⁺.", "ωB97M-V": 1.98, "PBE0-D3(BJ)": 1.99, "r²SCAN-D4": 1.17, "LC-ωPBE-D3(BJ)": 1.82}, {"member": "q = +1", "note": "[Co(OH)₂(H₂O)₄]⁺ + e⁻ ⇌ [Co(OH)₂(H₂O)₄].", "ωB97M-V": 1.25, "PBE0-D3(BJ)": 1.23, "r²SCAN-D4": 0.4, "LC-ωPBE-D3(BJ)": 1.08}, {"member": "q = 0", "note": "[Co(OH)₃(H₂O)₃] + e⁻ ⇌ [Co(OH)₃(H₂O)]⁻ + 2 H₂O.", "ωB97M-V": 1.07, "PBE0-D3(BJ)": 1.16, "r²SCAN-D4": 0.24, "LC-ωPBE-D3(BJ)": 1.06}, {"member": "q = −1", "note": "[Co(OH)₄(H₂O)₂]⁻ + e⁻ ⇌ [Co(OH)₄]²⁻ + 2 H₂O.", "ωB97M-V": 0.8, "PBE0-D3(BJ)": 0.87, "r²SCAN-D4": -0.1, "LC-ωPBE-D3(BJ)": 0.77}], "agreement": {"margin": 0.05, "all methods": {"on_each_member's_sign": {"agree": 4, "disagree": 1}, "on_each_pair's_order": {"agree": 9, "disagree": 0, "too_close_to_tell": 1}}, "PBE0-D3(BJ) against ωB97M-V": {"on_each_member's_sign": {"agree": 5, "disagree": 0}, "on_each_pair's_order": {"agree": 10, "disagree": 0}, "mean_difference": 0.036, "mean_absolute_difference_as_percent_of_the_mean_size": 2.8, "mean_absolute_difference_in_changes_between_members_as_percent_of_their_mean_size": 5.5}, "r²SCAN-D4 against ωB97M-V": {"on_each_member's_sign": {"agree": 4, "disagree": 1}, "on_each_pair's_order": {"agree": 10, "disagree": 0}, "mean_difference": -0.844, "mean_absolute_difference_as_percent_of_the_mean_size": 52.8, "mean_absolute_difference_in_changes_between_members_as_percent_of_their_mean_size": 3.9}, "LC-ωPBE-D3(BJ) against ωB97M-V": {"on_each_member's_sign": {"agree": 5, "disagree": 0}, "on_each_pair's_order": {"agree": 9, "disagree": 0, "too_close_to_tell": 1}, "mean_difference": -0.102, "mean_absolute_difference_as_percent_of_the_mean_size": 6.4, "mean_absolute_difference_in_changes_between_members_as_percent_of_their_mean_size": 8.8}}}]}